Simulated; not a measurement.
{"formula": "CdZnSe2", "space_group": "P3m1", "property": "infrared spectrum", "method": {"name": "r²SCAN+rVV10, from the harmonic vibrations at Γ and the Born charges, with the response to a field in r²SCAN", "program": "dft", "known_error": "In our tests of r²SCAN on 200 measured infrared and Raman lines of 41 crystals, half of the frequencies were within 1.6% and nine in ten within 7%, soft ones worst, but no intensity was compared with a measurement."}, "notes": ["By symmetry, the optical modes are 3A1 + 3E, seen in both Raman and infrared spectra.", "Only a few kinds of bond are examined in naming a mode's motion, so it may also stretch others.", "The lines are at their harmonic, transverse frequencies. Stability away from Γ wasn't calculated. Intensities are areas, averaged over directions and for a mole of the formula as it's written. A relative one has the largest as 100. Brackets give the direction of the field that is absorbed. Only the main shares of the kinetic energy are given.", "The remaining notes are on the crystal's structure and ground state.", "The gap in r²SCAN+rVV10 is typically 20 to 30% too narrow, by our tests."], "values": {"infrared_active_lines": 6, "strongest_line_cm-1": 182, "its_intensity_km_per_mol": 298, "total_intensity_km_per_mol": 650, "highest_polar_longitudinal_frequency_cm-1": 240, "lines": [{"frequency_cm-1": 40, "symmetry": "E (⊥ c)", "relative_intensity": 0, "raman_active": true, "kinetic_energy": "Se 42%, Cd 29%, Zn 29%"}, {"frequency_cm-1": 151, "symmetry": "A1 (∥ c)", "relative_intensity": 3, "raman_active": true, "kinetic_energy": "Cd 46%, Zn 31%, Se 23%"}, {"frequency_cm-1": 182, "symmetry": "E (⊥ c)", "relative_intensity": 100, "raman_active": true, "kinetic_energy": "Se 59%, Cd 34%", "motion": "stretches Cd–Se"}, {"frequency_cm-1": 183, "symmetry": "E (⊥ c)", "relative_intensity": 40, "raman_active": true, "kinetic_energy": "Se 52%, Zn 45%", "motion": "stretches Zn–Se"}, {"frequency_cm-1": 186, "symmetry": "A1 (∥ c)", "relative_intensity": 49, "raman_active": true, "kinetic_energy": "Se 67%, Cd 20%", "motion": "stretches Cd–Se"}, {"frequency_cm-1": 213, "symmetry": "A1 (∥ c)", "relative_intensity": 26, "raman_active": true, "kinetic_energy": "Se 63%, Zn 37%", "motion": "stretches Zn–Se"}]}, "structure": {"cell": {"a": 4.13, "c": 6.857}, "sites": [["Cd", "1a", 0, 0, 0], ["Zn", "1b", "1/3", "2/3", 0.492], ["Se", "1a", 0, 0, 0.3836], ["Se", "1b", "1/3", "2/3", 0.8476]], "relaxed_in": "r²SCAN+rVV10", "starting_structure": "a calculated one from the Open Quantum Materials Database"}, "ground_state": {"method": "r²SCAN+rVV10", "program": "dft", "energy_above_hull_meV_per_atom": 29, "magnetic_order": "none"}, "notes_on_the_results": {"notes": ["The Born charges, as means over directions and each element's atoms, are 2.13 for Cd, 2.10 for Zn and −2.12 for Se.", "The remaining notes are on the crystal's structure and ground state.", "Another structure of this formula, one built by analogy in space group I-42d, lies 25 meV per atom below the crystal."]}, "run_times": {"this_property": ["r²SCAN+rVV10 finite-difference Γ-point phonons with their ground state (4 atoms, 288 k-points): 17 s on 16 vCPUs (AMD EPYC).", "r²SCAN DFPT permittivity and Born charges with their ground state (4 atoms, 288 k-points, 1,125-point k-mesh for the density and further k-points of its own for the field's response): 1.7 min on 4 vCPUs (AMD EPYC).", "Together these used 11 vCPU-minutes."]}}